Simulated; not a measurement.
{"film": "amorphous In–Ga–Zn oxide (In:Ga:Zn = 4:2:3)", "defect": "one H in an oxygen vacancy", "method": "Plane-wave PAW DFT in VASP 6.6.1, with the potentials In_d, Ga_d_GW, Zn, O and H, at 450 eV, in a periodic amorphous cell of about 72 metal atoms, made self-consistent at the one k-point (¼, ¼, ¼). Each run begins with a rough one in PBEsol, which in a charged cell gives a BRMIX warning, as it starts from neutral atoms. Every run is a single point at a structure that r²SCAN relaxed in our DFT code, in a cell that a learned potential had quenched. A defect's structure is a minimum from a search about one site. It needn't be the lowest there, nor its charge the stable one. The cell has one defect for about 100 O, and a uniform background cancels any charge. Its O are matched to the perfect film's by the least movement, which also names any vacant site, and a distance from the defect is from the nearest of that site and its H. r²SCAN and LAK are meta-GGAs, and HSE06 is a screened hybrid. A quadrupole coupling, as NMR sees it, is C_Q = eQV_zz/h, where V_zz is the largest principal value in size of the electric field gradient at the nucleus, with the atoms at rest and no spin. η is that tensor's asymmetry, from 0 to 1, and near 1 the sign of C_Q means little. Q is 2.85783 for ²H, −25.58 for ¹⁷O, 772 for ¹¹⁵In, 107 for ⁷¹Ga and 122 for ⁶⁷Zn, in mb (Pyykkö, Mol. Phys. 116, 1328, 2018), the last good to 8%. The cores are frozen, so their polarisation is left out. The atoms described are any H, any hydroxyl's O, the nearest metal to any H on metal and, where electrons are trapped, the nearby metal or pair of metals whose spheres gain most s electrons in r²SCAN. Beside an H, those must also match the metals that hold the electrons in our DFT code. If that leaves no O or no metal, the most changed one is added, which is that within 4 Å whose 1s level the defect moves most, up or down. In, Ga and Zn count as bonded to O within 2.65, 2.35 and 2.5 Å, and to H within 2.45, 2.2 and 2.25, and H to O within 1.3.", "film's_making": "The film is modelled by 6 cubic, periodic and stoichiometric cells of 168 atoms, with no surface and no hydrogen of their own. A learned potential cooled each from a melt, at 10 K/ps from 1,900 to 700 K, at no pressure. 2 more of this film's cells were dropped for beginning to crystallise. r²SCAN relaxed the cells to zero pressure, though a cube keeps a shear stress of about 1 GPa, and aged them: it put a vacancy (neutral, and +2) or a proton at each O, or a hydride beside each metal atom, relaxed, undid that and relaxed again, and kept any form that was over 0.04 eV lower with no O–O or metal–metal bond. A wider search can still find lower ones. A sputtered or ALD film isn't made so, and its structure may differ.", "known_errors": "Against PySCF's r²SCAN with all electrons in 11 small molecules, the gradients at In, Ga and Zn were on average 10 to 12% too small with the usual potentials, and 2 to 4% with semicore ones, which free the next s and p shells. With either they were about 4% too small at O, and 3% too large at H. In four cells of amorphous InGaZnO₄, semicore potentials raised In's by 10%, Ga's by 9% and Zn's by 4%. No value here is corrected for that. In five defects' cells with the usual potentials, a cutoff of 600 eV or four k-points moved an element's in r²SCAN by under 1% on average. No larger cell was tried, and no second code has repeated a film.", "lab_check": "Against seven measured couplings of Zn, Ga and O in crystalline oxides and hydroxides, r²SCAN's median miss was 20%, which misses our bar of 15%, LAK's 20% and HSE06's 18%. r²SCAN's were 20 to 26% too small at three Ga, 43% at the one Zn, and up to 17% too large at three O. With semicore potentials, which we tried afterwards, its median miss was 18%. We found none at In or H, or in a film.", "series": "Quadrupole couplings: single H atoms in oxygen vacancies in amorphous In–Ga–Zn oxide (In:Ga:Zn = 4:2:3)", "cell": {"name": "cell 5, site 96", "atoms_with_no_defect": "In32 Ga16 Zn24 O96", "side_Å": 12.91, "film's_density_g/cm³": 6.04}, "charge": "+1", "hydrogen_is": "H on metal", "metals_about_the_vacant_site_in_the_perfect_film": "In2Ga", "atoms_within_4_Å_of_the_defect_or_described_below,_by_their_numbers_in_this_cell,_xyz_in_Å": "the vacant site: -0.12 -0.27 0.22; H 167: 0.00 0.00 0.00; Ga 39: 1.49 -0.21 0.84; In 19: -1.06 1.62 -0.35; In 16: -0.78 -2.44 0.66; O 96: 1.32 -2.02 1.18; O 162: 0.77 0.48 2.49; O 154: 2.30 -0.84 -1.05; Zn 71: -1.17 0.09 2.66; O 89: 0.52 2.00 -1.78; O 76: -2.29 1.06 1.30; O 106: 0.02 -2.72 -1.43; O 113: -2.52 0.40 -1.51; O 161: 0.54 2.85 0.79; O 99: 2.67 1.24 0.69; O 166: -0.93 -1.91 2.76; In 17: 1.65 0.32 -2.71; O 97: -2.83 -2.01 0.55; Ga 35: 2.01 2.49 -0.59; O 121: -0.28 -0.30 -3.29; Zn 50: 1.99 -2.80 -0.82; Ga 44: 1.07 2.31 2.60; In 6: -3.83 -0.17 0.08; Ga 45: -0.56 -2.09 -3.06", "nuclei": [{"nucleus": "²H of atom 167", "is": "an H on metal", "neighbours_(and_how_many_O_each_metal_has)": "Ga at 1.73 Å (4 O), In at 1.97 Å (5 O); nearest O at 2.65 and 2.66 Å", "C_Q_MHz": {"r²SCAN": 0.055, "LAK": 0.057, "HSE06": 0.057}, "η": {"r²SCAN": 0.34, "LAK": 0.33, "HSE06": 0.34}}, {"nucleus": "¹⁷O of atom 154", "is": "the most changed O within 4 Å", "neighbours_(and_how_many_O_each_metal_has)": "Zn at 2.00 Å (5 O), In at 2.11 Å (5 O), In at 2.12 Å (5 O), Ga at 2.15 Å (4 O)", "from_the_defect_Å": 2.66, "in_the_perfect_film": "Zn at 1.93 Å (5 O), In at 2.06 Å (6 O), In at 2.07 Å (5 O)", "moved_from_there_Å": 0.19, "in_the_perfect_film_in_r²SCAN": {"C_Q_MHz": 3.51, "η": 0.92}, "C_Q_MHz": {"r²SCAN": -2.81, "LAK": -2.68, "HSE06": -2.96}, "η": {"r²SCAN": 0.7, "LAK": 0.74, "HSE06": 0.68}}, {"nucleus": "⁷¹Ga of atom 39", "is": "the nearest metal to an H on metal", "neighbours": "O at 1.84, 1.87, 1.93 and 2.15 Å; H at 1.73 Å; nearest metal Ga at 3.10 Å", "from_the_defect_Å": 1.73, "in_the_perfect_film": "O at 1.83, 1.85, 1.88 and 1.89 Å; nearest metal Zn at 3.04 Å", "moved_from_there_Å": 0.26, "in_the_perfect_film_in_r²SCAN": {"C_Q_MHz": -13.5, "η": 0.79}, "C_Q_MHz": {"r²SCAN": -23.1, "LAK": -23.3, "HSE06": -24.1}, "η": {"r²SCAN": 0.8, "LAK": 0.77, "HSE06": 0.8}}], "other_atoms_within_4_Å": {"columns": "the atom (and its neighbours), its distance from the defect in Å, C_Q in MHz in the perfect film in r²SCAN, the same here in r²SCAN, LAK and HSE06, and η here in r²SCAN", "rows": ["In 19 (5 O and 1 H, was 6 O) 1.97 198 158 155 166 0.57", "In 16 (5 O, was 6 O) 2.30 -189 217 214 229 0.26", "O 96 (In2GaZn, was In2Ga2Zn) 2.46 -2.49 2.50 2.44 2.56 0.59", "O 162 (Ga2Zn) 2.55 3.47 3.61 3.34 3.75 0.39", "Zn 71 (4 O) 2.67 16.1 19.5 19.8 19.8 0.61", "O 89 (In3Ga) 2.73 -2.40 -2.25 -2.16 -2.31 0.70", "O 76 (In2Zn2) 2.76 1.88 2.24 2.00 2.35 0.84", "O 106 (InGaZn2) 2.95 -4.53 -3.94 -3.77 -4.06 0.97", "O 113 (In3Zn) 2.97 -2.40 -2.51 -2.38 -2.54 0.81", "O 161 (InGa2Zn) 3.01 -2.16 2.11 2.02 2.17 0.84", "O 99 (InGa2, was In2Ga2) 3.02 4.67 6.23 6.00 6.34 0.35", "O 166 (In2Zn2) 3.13 -1.82 -2.06 -1.93 -2.19 0.56", "In 17 (5 O) 3.19 170 210 207 222 0.38", "O 97 (In2Ga) 3.23 4.91 5.42 5.02 5.68 0.29", "Ga 35 (5 O) 3.25 9.2 10.4 10.3 10.7 0.72", "O 121 (InGaZn) 3.31 6.12 6.22 5.84 6.40 0.19", "Zn 50 (5 O) 3.45 -18.1 14.5 14.8 14.4 0.94", "Ga 44 (4 O) 3.64 14.4 12.8 12.8 13.1 0.45", "In 6 (6 O) 3.71 -145 -159 -158 -168 0.32", "Ga 45 (4 O) 3.75 17.3 16.0 16.1 16.5 0.15"]}, "run_times": ["r²SCAN ground state, with core levels and field gradients, in VASP, 2 runs (168 atoms): 657 to 701 s each on 16 vCPUs (AMD EPYC).", "LAK ground state, with core levels and field gradients, in VASP (168 atoms): 1,380 s on 16 vCPUs (AMD EPYC).", "HSE06 ground state, with core levels and field gradients, in VASP (168 atoms): 3,975 s on 16 vCPUs (AMD EPYC)."]}